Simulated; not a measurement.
{"series": "On GaF₃(01-12) at its fivefold site, one Ga atom takes 3 of an anionic ligand in exchange for the surface's halide", "what_changes": "the ligand", "about": "These values are gathered from the members' own records, and the series may have further members that aren't given here. A pair of members is compared in the methods that have both. The methods disagree on it if two put it in opposite orders, each by more than any stated margin, and it's otherwise too close to tell if one is within that margin. Signs are counted likewise. A percentage is null where the mean size is within the margin. Agreement between methods doesn't show that they're right.", "quantities": [{"quantity": "the energy to take up the last ligand from its acid, in eV", "methods_and_checks": ["A model of a step in thermal atomic layer etching. Materials and reagents are varied systematically, so this pair needn't be a known or workable etch. Each value is the energy of its equation's right side less the left, so a large positive one is a very unfavourable step. What isn't in square brackets is a gas. Each gas is the one written molecule, though some would condense or form dimers, as those of Al and Ga do strongly. Plane-wave PAW DFT, with no zero-point terms. Learned potentials proposed the structures, r²SCAN+rVV10 converged them, and any other method is a single point on those. RPBE has no dispersion term, so can put a state that dispersion binds, as it does a large adsorbed molecule, far too high. This sort missed our check against the temperatures at which chlorosilanes and TiCl₄ begin to etch fluoride powders, which tests only an order. Over 17 cases, the energy of an atom's whole removal from one flat face in r²SCAN+rVV10 put 28 of 38 like pairs (74%) in the measured order, where the mark was 75% and chance gives 50%. Those cases rest on seven slabs, and no other ligand or sort of surface was tested. With two or more ligands on the atom, one search alone can miss a far lower form. "], "members": [{"member": "Br", "note": "[Ga with 2 Br] + HBr → [Ga with 3 Br] + HF. With 3 Br, the Ga atom has moved 3.5 Å from its site, and is already partly removed. By a learned potential, the surface with 3 Br on its Ga atom and 3 F fewer is metastable by about 1.6 eV.", "r²SCAN+rVV10": 0.77, "HSE06-D3(BJ)": 0.4, "rev-vdW-DF2": 0.42, "RPBE": -0.27, "ωB97M-V": 0.69}, {"member": "CF₃COO", "note": "[Ga with 2 CF₃COO] + CF₃COOH → [Ga with 3 CF₃COO] + HF. With 3 CF₃COO, 1 of the surface's own F has gone to a new site, and that state's energy includes this, on which the methods can differ much. By a learned potential, the surface with 3 CF₃COO on its Ga atom and 3 F fewer is metastable by about 1.7 eV.", "r²SCAN+rVV10": 0.52, "HSE06-D3(BJ)": 0.84, "rev-vdW-DF2": 0.71, "RPBE": 1.75, "ωB97M-V": 0.53}, {"member": "CH₃", "note": "[Ga with 2 CH₃] + CH₄ → [Ga with 3 CH₃] + HF. With 2 CH₃, a ligand is mainly bonded to a neighbouring Ga atom. With 3 CH₃, a ligand is mainly bonded to a neighbouring Ga atom. By a learned potential, the surface with 3 CH₃ on its Ga atom and 3 F fewer is metastable by about 2.8 eV.", "r²SCAN+rVV10": 1.92, "HSE06-D3(BJ)": 1.68, "rev-vdW-DF2": 1.6, "RPBE": 1.54, "ωB97M-V": 1.84}, {"member": "Cl", "note": "[Ga with 2 Cl] + HCl → [Ga with 3 Cl] + HF. With 3 Cl, the Ga atom has moved 3.3 Å from its site, and is already partly removed. By a learned potential, the surface with 3 Cl on its Ga atom and 3 F fewer is metastable by about 1.3 eV.", "r²SCAN+rVV10": 0.74, "HSE06-D3(BJ)": 0.48, "rev-vdW-DF2": 0.43, "RPBE": -0.14, "ωB97M-V": 0.68}, {"member": "C₂H₅", "note": "No reliable value was found."}, {"member": "H", "note": "[Ga with 2 H] + H₂ → [Ga with 3 H] + HF. By a learned potential, the surface with 3 H on its Ga atom and 3 F fewer is metastable by about 3.1 eV.", "r²SCAN+rVV10": 1.4, "HSE06-D3(BJ)": 1.12, "rev-vdW-DF2": 1.13, "RPBE": 0.83, "ωB97M-V": 1.34}, {"member": "HCOO", "note": "[Ga with 2 HCOO] + HCOOH → [Ga with 3 HCOO] + HF. By a learned potential, the surface with 3 HCOO on its Ga atom and 3 F fewer is metastable by about 1.3 eV.", "r²SCAN+rVV10": 0.29, "HSE06-D3(BJ)": 0.46, "rev-vdW-DF2": 0.41, "RPBE": 1.13, "ωB97M-V": 0.26}, {"member": "I", "note": "[Ga with 2 I] + HI → [Ga with 3 I] + HF. With 3 I, the Ga atom has moved 4.2 Å from its site, and is already partly removed. By a learned potential, the surface with 3 I on its Ga atom and 3 F fewer is metastable by about 2.2 eV.", "r²SCAN+rVV10": 0.86, "HSE06-D3(BJ)": 0.38, "rev-vdW-DF2": 0.38, "RPBE": -0.43, "ωB97M-V": 0.75}, {"member": "Me₂amd", "note": "[Ga with 2 Me₂amd] + H(Me₂amd) → [Ga with 3 Me₂amd] + HF. With 3 Me₂amd, the Ga atom has moved 2.2 Å from its site, and is already partly removed. Me₂amd is N,N'-dimethylacetamidinate. By a learned potential, the surface with 3 Me₂amd on its Ga atom and 3 F fewer is metastable by about 3.5 eV.", "r²SCAN+rVV10": 0.8, "HSE06-D3(BJ)": 0.56, "rev-vdW-DF2": 0.53, "ωB97M-V": 0.72}, {"member": "NH₂", "note": "[Ga with 2 NH₂] + NH₃ → [Ga with 3 NH₂] + HF. With 2 NH₂, 1 of the surface's own F has gone to a new site, and that state's energy includes this, on which the methods can differ much. With 3 NH₂, 1 NH₂ lies under the surface, and no way there was calculated. So that state's energy isn't that of binding on top. By a learned potential, the surface with 2 NH₂ on its Ga atom and 2 F fewer is metastable by about 0.3 eV.", "r²SCAN+rVV10": 0.25, "HSE06-D3(BJ)": 0.16, "rev-vdW-DF2": 0.14, "RPBE": 0.53}, {"member": "NMe₂", "note": "[Ga with 2 NMe₂] + HNMe₂ → [Ga with 3 NMe₂] + HF. With 2 NMe₂, the Ga atom has moved 3.9 Å from its site, and is already partly removed. With 3 NMe₂, the Ga atom has moved 3.8 Å from its site, and is already partly removed. NMe₂ is dimethylamide. By a learned potential, the surface with 2 NMe₂ on its Ga atom and 2 F fewer is metastable by about 2.4 eV.", "r²SCAN+rVV10": 0.33, "HSE06-D3(BJ)": 0.3, "rev-vdW-DF2": 0.28, "RPBE": 1.11, "ωB97M-V": 0.23}, {"member": "OCH₃", "note": "[Ga with 2 OCH₃] + CH₃OH → [Ga with 3 OCH₃] + HF. By a learned potential, the surface with 3 OCH₃ on its Ga atom and 3 F fewer is metastable by about 0.4 eV.", "r²SCAN+rVV10": 0.56, "HSE06-D3(BJ)": 0.65, "rev-vdW-DF2": 0.53, "RPBE": 1.07, "ωB97M-V": 0.5}, {"member": "OH", "note": "[Ga with 2 OH] + H₂O → [Ga with 3 OH] + HF. With 3 OH, 1 OH lies under the surface, and no way there was calculated. So that state's energy isn't that of binding on top.", "r²SCAN+rVV10": 0.09, "HSE06-D3(BJ)": 0.06, "rev-vdW-DF2": 0.05, "RPBE": 0.28, "ωB97M-V": 0.05}, {"member": "OiPr", "note": "[Ga with 2 OiPr] + iPrOH → [Ga with 3 OiPr] + HF. On the surface GaC₉H₂₁O₃F is held as an anion, with a Bader charge of -0.4. With 3 OiPr, the Ga atom has moved 3.9 Å from its site, and is already partly removed. OiPr is isopropoxide. By a learned potential, the surface with 3 OiPr on its Ga atom and 3 F fewer is metastable by about 1.5 eV. Its own record lists a doubt.", "r²SCAN+rVV10": 0.5, "HSE06-D3(BJ)": 0.39, "rev-vdW-DF2": 0.35, "RPBE": 0.82, "ωB97M-V": 0.43}, {"member": "SCH₃", "note": "[Ga with 2 SCH₃] + CH₃SH → [Ga with 3 SCH₃] + HF. With 3 SCH₃, the Ga atom has moved 4.2 Å from its site, and is already partly removed. By a learned potential, the surface with 3 SCH₃ on its Ga atom and 3 F fewer is metastable by about 1.6 eV.", "r²SCAN+rVV10": 0.84, "HSE06-D3(BJ)": 0.52, "rev-vdW-DF2": 0.4, "RPBE": 0.34, "ωB97M-V": 0.79}, {"member": "acac", "note": "[Ga with 2 acac] + Hacac → [Ga with 3 acac] + HF. acac is acetylacetonate. By a learned potential, the surface with 3 acac on its Ga atom and 3 F fewer is metastable by about 2.9 eV.", "r²SCAN+rVV10": 1.12, "HSE06-D3(BJ)": 1.07, "rev-vdW-DF2": 0.93, "RPBE": 1.57, "ωB97M-V": 0.98}, {"member": "acnac", "note": "[Ga with 2 acnac] + Hacnac → [Ga with 3 acnac] + HF. On the surface GaC₁₅H₂₄N₃O₃ is held as a cation, with a Bader charge of +0.6. With 3 acnac, the Ga atom has moved 5.6 Å from its site, and is already partly removed. acnac is 4-iminopent-2-en-2-olate. By a learned potential, the surface with 2 acnac on its Ga atom and 2 F fewer is metastable by about 1.2 eV. Its own record lists a doubt.", "r²SCAN+rVV10": 0.16, "HSE06-D3(BJ)": -0.03, "rev-vdW-DF2": -0.02, "RPBE": 0.54, "ωB97M-V": 0.08}, {"member": "dmae", "note": "[Ga with 2 dmae] + Hdmae → [Ga with 3 dmae] + HF. With 2 dmae, 1 of the surface's own F has gone to a new site, and that state's energy includes this, on which the methods can differ much. With 3 dmae, 2 of the surface's own F have gone to new sites, and that state's energy includes this, on which the methods can differ much. dmae is 2-dimethylaminoethoxide. By a learned potential, the surface with 2 dmae on its Ga atom and 2 F fewer is metastable by about 0.6 eV. Its own record lists a doubt.", "r²SCAN+rVV10": -0.18, "HSE06-D3(BJ)": 0.0, "rev-vdW-DF2": 0.02, "ωB97M-V": -0.26}, {"member": "hfac", "note": "[Ga with 2 hfac] + Hhfac → [Ga with 3 hfac] + HF. hfac is hexafluoroacetylacetonate. By a learned potential, the surface with 3 hfac on its Ga atom and 3 F fewer is metastable by about 2.7 eV. Its own record lists a doubt.", "r²SCAN+rVV10": 0.67, "HSE06-D3(BJ)": 0.86, "rev-vdW-DF2": 0.78, "RPBE": 1.49, "ωB97M-V": 0.69}, {"member": "tfac", "note": "[Ga with 2 tfac] + Htfac → [Ga with 3 tfac] + HF. tfac is trifluoroacetylacetonate. By a learned potential, the surface with 3 tfac on its Ga atom and 3 F fewer is metastable by about 3.4 eV.", "r²SCAN+rVV10": 1.02, "HSE06-D3(BJ)": 1.08, "rev-vdW-DF2": 1.05, "RPBE": 1.62, "ωB97M-V": 0.88}]}, {"quantity": "the energy for the atom to leave with its ligands, in eV", "methods_and_checks": ["A model of a step in thermal atomic layer etching. Materials and reagents are varied systematically, so this pair needn't be a known or workable etch. Each value is the energy of its equation's right side less the left, so a large positive one is a very unfavourable step. What isn't in square brackets is a gas. Each gas is the one written molecule, though some would condense or form dimers, as those of Al and Ga do strongly. Plane-wave PAW DFT, with no zero-point terms. Learned potentials proposed the structures, r²SCAN+rVV10 converged them, and any other method is a single point on those. RPBE has no dispersion term, so can put a state that dispersion binds, as it does a large adsorbed molecule, far too high. This sort missed our check against the temperatures at which chlorosilanes and TiCl₄ begin to etch fluoride powders, which tests only an order. Over 17 cases, the energy of an atom's whole removal from one flat face in r²SCAN+rVV10 put 28 of 38 like pairs (74%) in the measured order, where the mark was 75% and chance gives 50%. Those cases rest on seven slabs, and no other ligand or sort of surface was tested. With two or more ligands on the atom, one search alone can miss a far lower form. "], "members": [{"member": "Br", "note": "[Ga with 3 Br] → [vacancy] + GaBr₃. With 3 Br, the Ga atom has moved 3.5 Å from its site, and is already partly removed. By a learned potential, the surface with 3 Br on its Ga atom and 3 F fewer is metastable by about 1.6 eV. In r²SCAN+rVV10 the vacancy can heal by 1.1 eV.", "r²SCAN+rVV10": 2.5, "HSE06-D3(BJ)": 2.22, "rev-vdW-DF2": 1.9, "RPBE": 0.46, "ωB97M-V": 2.36}, {"member": "CF₃COO", "note": "[Ga with 3 CF₃COO] → [vacancy] + Ga(CF₃COO)₃. With 3 CF₃COO, 1 of the surface's own F has gone to a new site, and that state's energy includes this, on which the methods can differ much. By a learned potential, the surface with 3 CF₃COO on its Ga atom and 3 F fewer is metastable by about 1.7 eV. In r²SCAN+rVV10 the vacancy can heal by 1.1 eV.", "r²SCAN+rVV10": 4.95, "HSE06-D3(BJ)": 3.83, "rev-vdW-DF2": 3.52, "RPBE": -0.13, "ωB97M-V": 4.82}, {"member": "CH₃", "note": "[Ga with 3 CH₃] → [vacancy] + Ga(CH₃)₃. With 3 CH₃, a ligand is mainly bonded to a neighbouring Ga atom. By a learned potential, the surface with 3 CH₃ on its Ga atom and 3 F fewer is metastable by about 2.8 eV. In r²SCAN+rVV10 the vacancy can heal by 1.1 eV.", "r²SCAN+rVV10": 2.65, "HSE06-D3(BJ)": 2.16, "rev-vdW-DF2": 2.03, "ωB97M-V": 2.47}, {"member": "Cl", "note": "[Ga with 3 Cl] → [vacancy] + GaCl₃. With 3 Cl, the Ga atom has moved 3.3 Å from its site, and is already partly removed. By a learned potential, the surface with 3 Cl on its Ga atom and 3 F fewer is metastable by about 1.3 eV. In r²SCAN+rVV10 the vacancy can heal by 1.1 eV.", "r²SCAN+rVV10": 2.68, "HSE06-D3(BJ)": 2.34, "rev-vdW-DF2": 2.06, "RPBE": 0.7, "ωB97M-V": 2.53}, {"member": "C₂H₅", "note": "No reliable value was found."}, {"member": "H", "note": "[Ga with 3 H] → [vacancy] + GaH₃. By a learned potential, the surface with 3 H on its Ga atom and 3 F fewer is metastable by about 3.1 eV. In r²SCAN+rVV10 the vacancy can heal by 1.1 eV.", "r²SCAN+rVV10": 2.53, "HSE06-D3(BJ)": 2.31, "rev-vdW-DF2": 2.15, "RPBE": 1.17, "ωB97M-V": 2.27}, {"member": "HCOO", "note": "[Ga with 3 HCOO] → [vacancy] + Ga(HCOO)₃. By a learned potential, the surface with 3 HCOO on its Ga atom and 3 F fewer is metastable by about 1.3 eV. In r²SCAN+rVV10 the vacancy can heal by 1.1 eV.", "r²SCAN+rVV10": 5.27, "HSE06-D3(BJ)": 4.43, "rev-vdW-DF2": 3.98, "RPBE": 1.02, "ωB97M-V": 5.17}, {"member": "I", "note": "[Ga with 3 I] → [vacancy] + GaI₃. With 3 I, the Ga atom has moved 4.2 Å from its site, and is already partly removed. By a learned potential, the surface with 3 I on its Ga atom and 3 F fewer is metastable by about 2.2 eV. In r²SCAN+rVV10 the vacancy can heal by 1.1 eV.", "r²SCAN+rVV10": 2.42, "HSE06-D3(BJ)": 2.29, "rev-vdW-DF2": 1.98, "RPBE": 0.53, "ωB97M-V": 2.32}, {"member": "Me₂amd", "note": "[Ga with 3 Me₂amd] → [vacancy] + Ga(Me₂amd)₃. With 3 Me₂amd, the Ga atom has moved 2.2 Å from its site, and is already partly removed. By a learned potential, the surface with 3 Me₂amd on its Ga atom and 3 F fewer is metastable by about 3.5 eV. In r²SCAN+rVV10 the vacancy can heal by 1.1 eV.", "r²SCAN+rVV10": 5.01, "HSE06-D3(BJ)": 4.3, "rev-vdW-DF2": 4.07, "RPBE": 0.16, "ωB97M-V": 5.06}, {"member": "NH₂", "note": "[Ga with 3 NH₂] → [vacancy] + Ga(NH₂)₃. With 3 NH₂, 1 NH₂ lies under the surface, and no way there was calculated. So that state's energy isn't that of binding on top. In r²SCAN+rVV10 the vacancy can heal by 1.1 eV.", "r²SCAN+rVV10": 6.13, "HSE06-D3(BJ)": 5.71, "rev-vdW-DF2": 5.35, "RPBE": 3.22, "ωB97M-V": 5.97}, {"member": "NMe₂", "note": "[Ga with 3 NMe₂] → [vacancy] + Ga(NMe₂)₃. With 3 NMe₂, the Ga atom has moved 3.8 Å from its site, and is already partly removed. By a learned potential, the surface with 3 NMe₂ on its Ga atom and 3 F fewer is metastable by about 1.7 eV. In r²SCAN+rVV10 the vacancy can heal by 1.1 eV.", "r²SCAN+rVV10": 5.11, "HSE06-D3(BJ)": 4.58, "rev-vdW-DF2": 4.38, "RPBE": 1.44, "ωB97M-V": 5.09}, {"member": "OCH₃", "note": "[Ga with 3 OCH₃] → [vacancy] + Ga(OCH₃)₃. By a learned potential, the surface with 3 OCH₃ on its Ga atom and 3 F fewer is metastable by about 0.4 eV. In r²SCAN+rVV10 the vacancy can heal by 1.1 eV.", "r²SCAN+rVV10": 4.99, "HSE06-D3(BJ)": 4.34, "rev-vdW-DF2": 3.97, "RPBE": 1.39, "ωB97M-V": 4.93}, {"member": "OH", "note": "[Ga with 3 OH] → [vacancy] + Ga(OH)₃. With 3 OH, 1 OH lies under the surface, and no way there was calculated. So that state's energy isn't that of binding on top. In r²SCAN+rVV10 the vacancy can heal by 1.1 eV.", "r²SCAN+rVV10": 5.65, "HSE06-D3(BJ)": 5.18, "rev-vdW-DF2": 4.69, "RPBE": 2.82, "ωB97M-V": 5.51}, {"member": "OiPr", "note": "[Ga with 3 OiPr] → [vacancy] + Ga(OiPr)₃. On the surface GaC₉H₂₁O₃F is held as an anion, with a Bader charge of -0.4. With 3 OiPr, the Ga atom has moved 3.9 Å from its site, and is already partly removed. By a learned potential, the surface with 3 OiPr on its Ga atom and 3 F fewer is metastable by about 1.5 eV. In r²SCAN+rVV10 the vacancy can heal by 1.1 eV. Its own record lists a doubt.", "r²SCAN+rVV10": 4.92, "HSE06-D3(BJ)": 4.36, "rev-vdW-DF2": 3.98, "RPBE": 0.94, "ωB97M-V": 4.89}, {"member": "SCH₃", "note": "[Ga with 3 SCH₃] → [vacancy] + Ga(SCH₃)₃. With 3 SCH₃, the Ga atom has moved 4.2 Å from its site, and is already partly removed. By a learned potential, the surface with 3 SCH₃ on its Ga atom and 3 F fewer is metastable by about 1.6 eV. In r²SCAN+rVV10 the vacancy can heal by 1.1 eV.", "r²SCAN+rVV10": 3.75, "HSE06-D3(BJ)": 3.53, "rev-vdW-DF2": 3.29, "RPBE": 1.08, "ωB97M-V": 3.61}, {"member": "acac", "note": "[Ga with 3 acac] → [vacancy] + Ga(acac)₃. By a learned potential, the surface with 3 acac on its Ga atom and 3 F fewer is metastable by about 2.9 eV. In r²SCAN+rVV10 the vacancy can heal by 1.1 eV.", "r²SCAN+rVV10": 3.5, "HSE06-D3(BJ)": 2.87, "rev-vdW-DF2": 2.54, "RPBE": -1.18, "ωB97M-V": 3.58}, {"member": "acnac", "note": "[Ga with 3 acnac] → [vacancy] + Ga(acnac)₃. On the surface GaC₁₅H₂₄N₃O₃ is held as a cation, with a Bader charge of +0.6. With 3 acnac, the Ga atom has moved 5.6 Å from its site, and is already partly removed. In r²SCAN+rVV10 the vacancy can heal by 1.1 eV. Its own record lists a doubt.", "r²SCAN+rVV10": 5.19, "HSE06-D3(BJ)": 4.67, "rev-vdW-DF2": 4.3, "ωB97M-V": 5.19}, {"member": "dmae", "note": "[Ga with 3 dmae] → [vacancy] + Ga(dmae)₃. With 3 dmae, 2 of the surface's own F have gone to new sites, and that state's energy includes this, on which the methods can differ much. By a learned potential, the surface with 3 dmae on its Ga atom and 3 F fewer is metastable by about 0.3 eV. In r²SCAN+rVV10 the vacancy can heal by 1.1 eV. Its own record lists a doubt.", "r²SCAN+rVV10": 6.78, "HSE06-D3(BJ)": 5.83, "rev-vdW-DF2": 5.35, "ωB97M-V": 6.71}, {"member": "hfac", "note": "[Ga with 3 hfac] → [vacancy] + Ga(hfac)₃. By a learned potential, the surface with 3 hfac on its Ga atom and 3 F fewer is metastable by about 2.7 eV. In r²SCAN+rVV10 the vacancy can heal by 1.1 eV. Its own record lists a doubt.", "r²SCAN+rVV10": 2.9, "HSE06-D3(BJ)": 1.75, "rev-vdW-DF2": 1.49, "RPBE": -2.5, "ωB97M-V": 2.76}, {"member": "tfac", "note": "[Ga with 3 tfac] → [vacancy] + Ga(tfac)₃. By a learned potential, the surface with 3 tfac on its Ga atom and 3 F fewer is metastable by about 3.4 eV. In r²SCAN+rVV10 the vacancy can heal by 1.1 eV.", "r²SCAN+rVV10": 3.04, "HSE06-D3(BJ)": 2.22, "rev-vdW-DF2": 1.88, "RPBE": -1.72, "ωB97M-V": 3.0}]}, {"quantity": "the energy of the whole removal from this site, in eV", "methods_and_checks": ["A model of a step in thermal atomic layer etching. Materials and reagents are varied systematically, so this pair needn't be a known or workable etch. Each value is the energy of its equation's right side less the left, so a large positive one is a very unfavourable step. What isn't in square brackets is a gas. Each gas is the one written molecule, though some would condense or form dimers, as those of Al and Ga do strongly. Plane-wave PAW DFT, with no zero-point terms. Learned potentials proposed the structures, r²SCAN+rVV10 converged them, and any other method is a single point on those. RPBE has no dispersion term, so can put a state that dispersion binds, as it does a large adsorbed molecule, far too high. This sort missed our check against the temperatures at which chlorosilanes and TiCl₄ begin to etch fluoride powders, which tests only an order. Over 17 cases, the energy of an atom's whole removal from one flat face in r²SCAN+rVV10 put 28 of 38 like pairs (74%) in the measured order, where the mark was 75% and chance gives 50%. Those cases rest on seven slabs, and no other ligand or sort of surface was tested. With two or more ligands on the atom, one search alone can miss a far lower form. "], "members": [{"member": "Br", "note": "[surface] + 3 HBr → [vacancy] + GaBr₃ + 3 HF. In r²SCAN+rVV10 the vacancy can heal by 1.1 eV.", "r²SCAN+rVV10": 3.19, "HSE06-D3(BJ)": 2.42, "rev-vdW-DF2": 2.21, "RPBE": 0.77, "ωB97M-V": 2.96}, {"member": "CF₃COO", "note": "[surface] + 3 CF₃COOH → [vacancy] + Ga(CF₃COO)₃ + 3 HF. In r²SCAN+rVV10 the vacancy can heal by 1.1 eV.", "r²SCAN+rVV10": 4.2, "HSE06-D3(BJ)": 3.8, "rev-vdW-DF2": 3.37, "RPBE": 2.34, "ωB97M-V": 4.08}, {"member": "CH₃", "note": "[surface] + 3 CH₄ → [vacancy] + Ga(CH₃)₃ + 3 HF. In r²SCAN+rVV10 the vacancy can heal by 1.1 eV.", "r²SCAN+rVV10": 7.79, "HSE06-D3(BJ)": 6.92, "rev-vdW-DF2": 6.57, "RPBE": 5.15, "ωB97M-V": 7.36}, {"member": "Cl", "note": "[surface] + 3 HCl → [vacancy] + GaCl₃ + 3 HF. In r²SCAN+rVV10 the vacancy can heal by 1.1 eV.", "r²SCAN+rVV10": 3.61, "HSE06-D3(BJ)": 2.89, "rev-vdW-DF2": 2.62, "RPBE": 1.2, "ωB97M-V": 3.36}, {"member": "C₂H₅", "note": "[surface] + 3 C₂H₆ → [vacancy] + Ga(C₂H₅)₃ + 3 HF. In r²SCAN+rVV10 the vacancy can heal by 1.1 eV.", "r²SCAN+rVV10": 7.96, "HSE06-D3(BJ)": 7.12, "rev-vdW-DF2": 6.72, "RPBE": 5.44, "ωB97M-V": 7.55}, {"member": "H", "note": "[surface] + 3 H₂ → [vacancy] + GaH₃ + 3 HF. In r²SCAN+rVV10 the vacancy can heal by 1.1 eV.", "r²SCAN+rVV10": 6.71, "HSE06-D3(BJ)": 5.75, "rev-vdW-DF2": 5.58, "RPBE": 3.93, "ωB97M-V": 6.2}, {"member": "HCOO", "note": "[surface] + 3 HCOOH → [vacancy] + Ga(HCOO)₃ + 3 HF. In r²SCAN+rVV10 the vacancy can heal by 1.1 eV.", "r²SCAN+rVV10": 4.03, "HSE06-D3(BJ)": 3.64, "rev-vdW-DF2": 3.21, "RPBE": 2.18, "ωB97M-V": 3.9}, {"member": "I", "note": "[surface] + 3 HI → [vacancy] + GaI₃ + 3 HF. In r²SCAN+rVV10 the vacancy can heal by 1.1 eV.", "r²SCAN+rVV10": 3.03, "HSE06-D3(BJ)": 2.18, "rev-vdW-DF2": 2.03, "RPBE": 0.6, "ωB97M-V": 2.83}, {"member": "Me₂amd", "note": "[surface] + 3 H(Me₂amd) → [vacancy] + Ga(Me₂amd)₃ + 3 HF. In r²SCAN+rVV10 the vacancy can heal by 1.1 eV.", "r²SCAN+rVV10": 4.83, "HSE06-D3(BJ)": 4.19, "rev-vdW-DF2": 3.84, "RPBE": 3.1, "ωB97M-V": 4.66}, {"member": "NH₂", "note": "[surface] + 3 NH₃ → [vacancy] + Ga(NH₂)₃ + 3 HF. In r²SCAN+rVV10 the vacancy can heal by 1.1 eV.", "r²SCAN+rVV10": 6.2, "HSE06-D3(BJ)": 5.48, "rev-vdW-DF2": 5.08, "RPBE": 3.78, "ωB97M-V": 5.85}, {"member": "NMe₂", "note": "[surface] + 3 HNMe₂ → [vacancy] + Ga(NMe₂)₃ + 3 HF. In r²SCAN+rVV10 the vacancy can heal by 1.1 eV.", "r²SCAN+rVV10": 6.27, "HSE06-D3(BJ)": 5.59, "rev-vdW-DF2": 5.11, "RPBE": 4.17, "ωB97M-V": 5.96}, {"member": "OCH₃", "note": "[surface] + 3 CH₃OH → [vacancy] + Ga(OCH₃)₃ + 3 HF. In r²SCAN+rVV10 the vacancy can heal by 1.1 eV.", "r²SCAN+rVV10": 5.57, "HSE06-D3(BJ)": 5.01, "rev-vdW-DF2": 4.46, "RPBE": 3.26, "ωB97M-V": 5.34}, {"member": "OH", "note": "[surface] + 3 H₂O → [vacancy] + Ga(OH)₃ + 3 HF. In r²SCAN+rVV10 the vacancy can heal by 1.1 eV.", "r²SCAN+rVV10": 5.44, "HSE06-D3(BJ)": 4.84, "rev-vdW-DF2": 4.35, "RPBE": 3.0, "ωB97M-V": 5.19}, {"member": "OiPr", "note": "[surface] + 3 iPrOH → [vacancy] + Ga(OiPr)₃ + 3 HF. In r²SCAN+rVV10 the vacancy can heal by 1.1 eV. Its own record lists a doubt.", "r²SCAN+rVV10": 5.42, "HSE06-D3(BJ)": 4.87, "rev-vdW-DF2": 4.33, "RPBE": 3.28, "ωB97M-V": 5.2}, {"member": "SCH₃", "note": "[surface] + 3 CH₃SH → [vacancy] + Ga(SCH₃)₃ + 3 HF. In r²SCAN+rVV10 the vacancy can heal by 1.1 eV.", "r²SCAN+rVV10": 4.28, "HSE06-D3(BJ)": 3.53, "rev-vdW-DF2": 3.22, "RPBE": 1.99, "ωB97M-V": 4.11}, {"member": "acac", "note": "[surface] + 3 Hacac → [vacancy] + Ga(acac)₃ + 3 HF. In r²SCAN+rVV10 the vacancy can heal by 1.1 eV.", "r²SCAN+rVV10": 3.48, "HSE06-D3(BJ)": 3.07, "rev-vdW-DF2": 2.83, "RPBE": 2.12, "ωB97M-V": 3.17}, {"member": "acnac", "note": "[surface] + 3 Hacnac → [vacancy] + Ga(acnac)₃ + 3 HF. In r²SCAN+rVV10 the vacancy can heal by 1.1 eV. Its own record lists a doubt.", "r²SCAN+rVV10": 3.95, "HSE06-D3(BJ)": 3.48, "rev-vdW-DF2": 3.22, "RPBE": 2.61, "ωB97M-V": 3.69}, {"member": "dmae", "note": "[surface] + 3 Hdmae → [vacancy] + Ga(dmae)₃ + 3 HF. In r²SCAN+rVV10 the vacancy can heal by 1.1 eV. Its own record lists a doubt.", "r²SCAN+rVV10": 3.97, "HSE06-D3(BJ)": 3.56, "rev-vdW-DF2": 3.12, "RPBE": 2.8, "ωB97M-V": 3.74}, {"member": "hfac", "note": "[surface] + 3 Hhfac → [vacancy] + Ga(hfac)₃ + 3 HF. In r²SCAN+rVV10 the vacancy can heal by 1.1 eV. Its own record lists a doubt.", "r²SCAN+rVV10": 3.16, "HSE06-D3(BJ)": 2.81, "rev-vdW-DF2": 2.54, "RPBE": 1.91, "ωB97M-V": 2.95}, {"member": "tfac", "note": "[surface] + 3 Htfac → [vacancy] + Ga(tfac)₃ + 3 HF. In r²SCAN+rVV10 the vacancy can heal by 1.1 eV.", "r²SCAN+rVV10": 3.34, "HSE06-D3(BJ)": 2.96, "rev-vdW-DF2": 2.72, "RPBE": 2.1, "ωB97M-V": 3.02}], "agreement": {"margin": 0.03, "all methods but RPBE": {"on_each_member's_sign": {"agree": 20, "disagree": 0}, "on_each_pair's_order": {"agree": 179, "disagree": 5, "too_close_to_tell": 6}}, "all methods": {"on_each_member's_sign": {"agree": 20, "disagree": 0}, "on_each_pair's_order": {"agree": 169, "disagree": 16, "too_close_to_tell": 5}}, "HSE06-D3(BJ) against r²SCAN+rVV10": {"on_each_member's_sign": {"agree": 20, "disagree": 0}, "on_each_pair's_order": {"agree": 182, "disagree": 4, "too_close_to_tell": 4}, "mean_difference": -0.616, "mean_absolute_difference_as_percent_of_the_mean_size": 12.8, "mean_absolute_difference_in_changes_between_members_as_percent_of_their_mean_size": 12.9}, "rev-vdW-DF2 against r²SCAN+rVV10": {"on_each_member's_sign": {"agree": 20, "disagree": 0}, "on_each_pair's_order": {"agree": 180, "disagree": 3, "too_close_to_tell": 7}, "mean_difference": -0.965, "mean_absolute_difference_as_percent_of_the_mean_size": 20.0, "mean_absolute_difference_in_changes_between_members_as_percent_of_their_mean_size": 13.0}, "ωB97M-V against r²SCAN+rVV10": {"on_each_member's_sign": {"agree": 20, "disagree": 0}, "on_each_pair's_order": {"agree": 186, "disagree": 0, "too_close_to_tell": 4}, "mean_difference": -0.266, "mean_absolute_difference_as_percent_of_the_mean_size": 5.5, "mean_absolute_difference_in_changes_between_members_as_percent_of_their_mean_size": 6.5}, "RPBE against r²SCAN+rVV10": {"on_each_member's_sign": {"agree": 20, "disagree": 0}, "on_each_pair's_order": {"agree": 170, "disagree": 15, "too_close_to_tell": 5}, "mean_difference": -2.04, "mean_absolute_difference_as_percent_of_the_mean_size": 42.2, "mean_absolute_difference_in_changes_between_members_as_percent_of_their_mean_size": 34.2}}}, {"quantity": "the energy of the whole removal from the bulk crystal, in eV", "methods_and_checks": ["A model of a step in thermal atomic layer etching. Materials and reagents are varied systematically, so this pair needn't be a known or workable etch. Each value is the energy of its equation's right side less the left, so a large positive one is a very unfavourable step. What isn't in square brackets is a gas. Each gas is the one written molecule, though some would condense or form dimers, as those of Al and Ga do strongly. Plane-wave PAW DFT, with no zero-point terms. Learned potentials proposed the structures, r²SCAN+rVV10 converged them, and any other method is a single point on those. RPBE has no dispersion term, so can put a state that dispersion binds, as it does a large adsorbed molecule, far too high. This sort missed our check against the temperatures at which chlorosilanes and TiCl₄ begin to etch fluoride powders, which tests only an order. Over 17 cases, the energy of an atom's whole removal from one flat face in r²SCAN+rVV10 put 28 of 38 like pairs (74%) in the measured order, where the mark was 75% and chance gives 50%. Those cases rest on seven slabs, and no other ligand or sort of surface was tested. With two or more ligands on the atom, one search alone can miss a far lower form. "], "members": [{"member": "Br", "note": "[Ga's share of the crystal] + 3 HBr → GaBr₃ + 3 HF.", "r²SCAN+rVV10": 1.36, "HSE06-D3(BJ)": 0.72, "rev-vdW-DF2": 0.69, "RPBE": -0.37, "ωB97M-V": 1.16}, {"member": "CF₃COO", "note": "[Ga's share of the crystal] + 3 CF₃COOH → Ga(CF₃COO)₃ + 3 HF.", "r²SCAN+rVV10": 2.37, "HSE06-D3(BJ)": 2.1, "rev-vdW-DF2": 1.85, "RPBE": 1.19, "ωB97M-V": 2.28}, {"member": "CH₃", "note": "[Ga's share of the crystal] + 3 CH₄ → Ga(CH₃)₃ + 3 HF.", "r²SCAN+rVV10": 5.96, "HSE06-D3(BJ)": 5.22, "rev-vdW-DF2": 5.06, "RPBE": 4.01, "ωB97M-V": 5.56}, {"member": "Cl", "note": "[Ga's share of the crystal] + 3 HCl → GaCl₃ + 3 HF.", "r²SCAN+rVV10": 1.78, "HSE06-D3(BJ)": 1.19, "rev-vdW-DF2": 1.1, "RPBE": 0.06, "ωB97M-V": 1.57}, {"member": "C₂H₅", "note": "[Ga's share of the crystal] + 3 C₂H₆ → Ga(C₂H₅)₃ + 3 HF.", "r²SCAN+rVV10": 6.13, "HSE06-D3(BJ)": 5.42, "rev-vdW-DF2": 5.2, "RPBE": 4.3, "ωB97M-V": 5.75}, {"member": "H", "note": "[Ga's share of the crystal] + 3 H₂ → GaH₃ + 3 HF.", "r²SCAN+rVV10": 4.88, "HSE06-D3(BJ)": 4.05, "rev-vdW-DF2": 4.06, "RPBE": 2.79, "ωB97M-V": 4.4}, {"member": "HCOO", "note": "[Ga's share of the crystal] + 3 HCOOH → Ga(HCOO)₃ + 3 HF.", "r²SCAN+rVV10": 2.2, "HSE06-D3(BJ)": 1.94, "RPBE": 1.04, "ωB97M-V": 2.1}, {"member": "I", "note": "[Ga's share of the crystal] + 3 HI → GaI₃ + 3 HF.", "r²SCAN+rVV10": 1.2, "HSE06-D3(BJ)": 0.48, "rev-vdW-DF2": 0.52, "RPBE": -0.55, "ωB97M-V": 1.03}, {"member": "Me₂amd", "note": "[Ga's share of the crystal] + 3 H(Me₂amd) → Ga(Me₂amd)₃ + 3 HF.", "r²SCAN+rVV10": 3.0, "HSE06-D3(BJ)": 2.49, "rev-vdW-DF2": 2.32, "RPBE": 1.96, "ωB97M-V": 2.86}, {"member": "NH₂", "note": "[Ga's share of the crystal] + 3 NH₃ → Ga(NH₂)₃ + 3 HF.", "r²SCAN+rVV10": 4.37, "HSE06-D3(BJ)": 3.78, "rev-vdW-DF2": 3.56, "RPBE": 2.64, "ωB97M-V": 4.06}, {"member": "NMe₂", "note": "[Ga's share of the crystal] + 3 HNMe₂ → Ga(NMe₂)₃ + 3 HF.", "r²SCAN+rVV10": 4.43, "HSE06-D3(BJ)": 3.89, "rev-vdW-DF2": 3.59, "RPBE": 3.03, "ωB97M-V": 4.17}, {"member": "OCH₃", "note": "[Ga's share of the crystal] + 3 CH₃OH → Ga(OCH₃)₃ + 3 HF.", "r²SCAN+rVV10": 3.74, "HSE06-D3(BJ)": 3.31, "rev-vdW-DF2": 2.95, "RPBE": 2.12, "ωB97M-V": 3.55}, {"member": "OH", "note": "[Ga's share of the crystal] + 3 H₂O → Ga(OH)₃ + 3 HF.", "r²SCAN+rVV10": 3.61, "HSE06-D3(BJ)": 3.14, "rev-vdW-DF2": 2.83, "RPBE": 1.86, "ωB97M-V": 3.4}, {"member": "OiPr", "note": "[Ga's share of the crystal] + 3 iPrOH → Ga(OiPr)₃ + 3 HF. Its own record lists a doubt.", "r²SCAN+rVV10": 3.59, "HSE06-D3(BJ)": 3.17, "rev-vdW-DF2": 2.81, "RPBE": 2.14, "ωB97M-V": 3.4}, {"member": "SCH₃", "note": "[Ga's share of the crystal] + 3 CH₃SH → Ga(SCH₃)₃ + 3 HF.", "r²SCAN+rVV10": 2.45, "HSE06-D3(BJ)": 1.83, "rev-vdW-DF2": 1.7, "RPBE": 0.84, "ωB97M-V": 2.32}, {"member": "acac", "note": "[Ga's share of the crystal] + 3 Hacac → Ga(acac)₃ + 3 HF.", "r²SCAN+rVV10": 1.65, "HSE06-D3(BJ)": 1.37, "rev-vdW-DF2": 1.32, "RPBE": 0.98, "ωB97M-V": 1.38}, {"member": "acnac", "note": "[Ga's share of the crystal] + 3 Hacnac → Ga(acnac)₃ + 3 HF. Its own record lists a doubt.", "r²SCAN+rVV10": 2.12, "HSE06-D3(BJ)": 1.78, "rev-vdW-DF2": 1.7, "RPBE": 1.46, "ωB97M-V": 1.89}, {"member": "dmae", "note": "[Ga's share of the crystal] + 3 Hdmae → Ga(dmae)₃ + 3 HF. Its own record lists a doubt.", "r²SCAN+rVV10": 2.14, "HSE06-D3(BJ)": 1.86, "rev-vdW-DF2": 1.6, "RPBE": 1.66, "ωB97M-V": 1.94}, {"member": "hfac", "note": "[Ga's share of the crystal] + 3 Hhfac → Ga(hfac)₃ + 3 HF. Its own record lists a doubt.", "r²SCAN+rVV10": 1.33, "HSE06-D3(BJ)": 1.11, "rev-vdW-DF2": 1.02, "RPBE": 0.77, "ωB97M-V": 1.15}, {"member": "tfac", "note": "[Ga's share of the crystal] + 3 Htfac → Ga(tfac)₃ + 3 HF.", "r²SCAN+rVV10": 1.51, "HSE06-D3(BJ)": 1.26, "rev-vdW-DF2": 1.2, "RPBE": 0.96, "ωB97M-V": 1.23}]}]}